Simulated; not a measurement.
{"formula": "Sr2Ni2GeN", "space_group": "Immm", "property": "electric field gradients and quadrupole couplings", "method": {"name": "r²SCAN", "program": "our DFT code", "known_error": "In our tests on 74 crystals, none a known magnet or with a U, 83 quadrupole couplings lay typically 10% from the measured ones, but small ones can be far off, and in four salts with nearly degenerate d orbitals Fe's Mössbauer splittings were mostly 1.6 to 3 times too large."}, "notes": ["The gradients are for atoms at rest. Vzz is the tensor's principal value of largest size. A coupling is the size of eQVzz/h, for the isotope's tabulated quadrupole moment Q (Stone, IAEA, INDC(NDS)-0833, 2021).", "The gradient at Ni is less sure than the known error says. In our repeats of gradients over 0.3 × 10²¹ V/m² that passed our other checks, our DFT code's and VASP's sizes differed by over a quarter at 17 of 48 sites of Ni and 12 of 44 of Ir, against 4% of all others.", "The gradients are those of the magnetic state, whose order, uneven filling of the orbitals or slight distortion can give a site a gradient or an asymmetry that the structure's symmetry forbids. Where it makes a site's atoms differ, the largest is given. An NQR line leaves out the hyperfine field of that order, which would split it."], "caution": "Some of these results are doubtful; see the notes after them.", "structure": {"cell": {"a": 4.017, "b": 6.123, "c": 9.337}, "sites": [["Sr", "4i", 0, 0, 0.316], ["Ni", "4g", 0, 0.2064, 0], ["Ge", "2b", 0, 0.5, 0.5], ["N", "2d", 0.5, 0, 0.5]], "relaxed_in": "r²SCAN", "starting_structure": "a calculated one, made by putting other elements into a structure from the Materials Project or the Crystallography Open Database and relaxing it with the learned potential PET-OMat"}, "values": {"sites": {"Sr": {"Vzz_1e21_V_per_m2": 6.88, "asymmetry": 0.36, "isotope": "87Sr", "quadrupole_coupling_size_MHz": 50.7, "highest_NQR_line_MHz": 8.37}, "Ni": {"Vzz_1e21_V_per_m2": -2.28, "asymmetry": 0.58, "isotope": "61Ni", "quadrupole_coupling_size_MHz": 8.94, "highest_NQR_line_MHz": 4.71}, "Ge": {"Vzz_1e21_V_per_m2": -7.37, "asymmetry": 0.62, "isotope": "73Ge", "quadrupole_coupling_size_MHz": 34.9, "highest_NQR_line_MHz": 5.63}, "N": {"Vzz_1e21_V_per_m2": 0.25, "asymmetry": 0.01, "Vzz_axis": "along c", "isotope": "14N", "quadrupole_coupling_size_MHz": 0.123, "highest_NQR_line_MHz": 0.093}}}, "ground_state": {"method": "r²SCAN", "program": "our DFT code", "energy_above_hull_meV_per_atom": 6, "magnetic_order": "ferromagnetic", "kind_of_order_is_decided_in_this_method": false}, "notes_on_the_results": {"notes": ["At N, a coarser mesh of k-points changes the gradient by 8%.", "By Löwdin's projections, N's p orbital along the axis of Vzz holds 1.44 electrons, and the two across it 1.42 each on average. These counts move charge from anions to cations, so they compare only between sites with like neighbours, and to about 0.03 electron. In our tests an imbalance of under 0.2 electron followed the gradient poorly.", "At Sr, Ni and Ge, a coarser mesh of k-points may change the gradient by up to a quarter, or by 0.04 × 10²¹ V/m² where it is small.", "The remaining notes are on the crystal's structure and ground state.", "The magnetic order is undecided, since the lowest states are too close to rank with confidence. DFT often gives a metal weak moments that the real one lacks, so this one's may not be real."]}, "run_times": {"this_property": ["Our DFT code, r²SCAN single point with electric field gradients, 2 runs (6 atoms, spin-polarised): 42 s (1,728 k-points) and 72 s (3,600 k-points) on 16 vCPUs (AMD EPYC).", "Our DFT code, r²SCAN single point (6 atoms, 768 k-points, spin-polarised): 54 s on 4 vCPUs (AMD EPYC).", "Together these used 34 vCPU-minutes."]}}